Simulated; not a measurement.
{"formula": "Sr3ZnPdO6", "space_group": "R-3c", "property": "point defect", "of": {"defect": "Fe on Zn's site"}, "method": {"name": "r²SCAN supercell at one k-point, searched from several starting structures in PBEsol, corrected for its size, and set against HSE06's band edges", "program": "VASP 6.6.1, with our DFT code for the band edges and the permittivity, and pydefect 0.10.1 for the correction", "known_error": "Twenty-nine levels of Ti to Cu, nearly all in tetrahedral semiconductors, were 0.2 eV from measured ones on average, but both in gaps of over 3.5 eV were 0.8 too high; formation energies were 0.5 eV off for Schottky and Frenkel pairs, nearly all in halides, and a like calculation of neutral oxygen vacancies was 0.8 eV off."}, "notes": ["Charges from +2 to −4 were calculated, in a supercell of 66 atoms whose images lie 9.6 Å apart. There, at one mean-value k-point, away from Γ, VASP relaxed 39 defect structures with PBEsol, and then, with r²SCAN, the best at each charge that the defect held. A relaxation stops, often at its first step in the second functional, once it is predicted to gain under 4 meV more in the first or 8 meV in the second, and that gain is counted. One that runs out of steps may have up to 50 meV left. The size correction (after Kumagai and Oba) uses a static permittivity of 13.1 to 14.1 by axis.", "An electron that might trap itself beside it wasn't sought. Only the nearest neighbours are listed, so longer bonds may be left out.", "The remaining notes are on the crystal's structure and ground state.", "The gap of an oxide of Zn, Cd, In or tetravalent Sn in r²SCAN is often half the real one."], "caution": "Some of these results are doubtful; see the notes after them.", "structure": {"cell": {"a": 9.607, "c": 11.12}, "sites": [["Sr", "18e", 0.3658, 0, 0.25], ["Zn", "6a", 0, 0, 0.25], ["Pd", "6b", 0, 0, 0], ["O", "36f", 0.0211, 0.1731, 0.3871]], "relaxed_in": "r²SCAN", "starting_structure": "a guess, made by putting other elements into another crystal's structure, and relaxing or resizing it with learned potentials"}, "values": {"stable_charges": null, "transition_levels": null, "formation_energy_with_fermi_level_at_valence_band_top_eV": null, "formation_energy_with_fermi_level_in_mid_gap_eV": null}, "ground_state": {"method": "r²SCAN", "program": "our DFT code", "energy_above_hull_meV_per_atom": 0, "magnetic_order": "none"}, "notes_on_the_results": {"notes": ["The band edges are HSE06's, by our DFT code, 3.8 eV apart. Aligned by the mean electrostatic potential, HSE06's valence-band top lies 0.95 eV below r²SCAN's, and its conduction-band bottom 0.44 eV above r²SCAN's, whose gap is 2.43 eV with the supercell's settings. Unless it is said below, a deep level stays put while those edges move, so its depth changes by that edge's shift.", "The defect's levels aren't settled, since at a charge of −2 and −4 a run didn't finish or didn't settle.", "The study goes on without counting those runs of the defect, so none of the numbers below is settled. That leaves no calculated state at a charge of −4, though one there may be stable. It may lie far lower, so any formation energy below may be far too high, and any charge beyond those that were calculated is a guess. As the Fermi level rises through the gap, the defect's charge goes from +2 to +1, then 0, then −3. (+2/+1) lies 0.43 eV above the valence-band top and 3.39 eV below the conduction-band bottom. (+1/0) lies 2.67 eV above the valence-band top and 1.16 eV below the conduction-band bottom. (0/−3) lies 3.07 eV above the valence-band top and 0.76 eV below the conduction-band bottom. It takes more than one electron at once, but there the charge −1 lies 0.02 eV higher and −2 lies 0.01 eV higher, so near that a negative U isn't shown.", "At a charge of 0, with four unpaired electrons and 85% of the atoms' spin on one Fe, it has 6 O at 2.05 to 2.26 Å, where Zn had 6 O at 2.19 Å. At a charge of +1, with five unpaired electrons and 83% of the atoms' spin on one Fe, it has 6 O at 2.07 to 2.11 Å, where Zn had 6 O at 2.19 Å. At a charge of +2, with four unpaired electrons and 84% of the atoms' spin on one Fe, it has 6 O at 1.88 to 2.28 Å, where Zn had 6 O at 2.19 Å. At a charge of −3, with one unpaired electron and 52% of the atoms' spin on one Fe, it has 6 O at 1.94 to 2.36 Å, where Zn had 6 O at 2.19 Å.", "Formation energy, not settled: 0.82 eV with the Fermi level in mid-gap (−1.52 eV at the valence-band top and −0.70 eV at the conduction-band bottom), under the conditions of growth that favour the defect most, with chemical potentials, counted from the elements at 0 K, of −3.25 eV for Fe and −2.22 eV for Zn, in equilibrium with solid Sr₂FeO₄ from the Materials Project, solid Sr₂PdO₃ from the Materials Project and solid SrPd₃O₄ from the Materials Project. Where the energy is below zero, the defect would form until it had moved the Fermi level.", "At a charge of 0 the defect can capture a hole from the valence-band top, which frees 2.67 eV. Its luminescence isn't settled, since its levels aren't, so these numbers are only for information. The atoms then move, by 1.7 amu^½ Å in mass-weighted distance, and give 0.59 eV to phonons, so the emission peaks at 2.08 eV. Of that relaxation, 0.28 eV is the correction for the cell's size, mostly for the ions' polarisation beyond it. The motion and its forces are only those within the cell. By the forces that set off that motion, the phonons' mean energy is 52 meV, and so the Huang–Rhys factor is 11. That makes the band 0.41 eV wide at half its height in the cold, and 0.47 eV at 300 K. The two states' parabolas cross 1.8 eV up, which is the classical barrier to capture without light. Any error in HSE06's gap passes into these energies.", "At a charge of −1, −2 and −4 at least one starting structure didn't settle, or rearranged the whole cell, and is left out. Where Fe has a partly filled d or f shell, its levels are less sure, since r²SCAN misplaces such a shell."]}, "run_times": {"this_property": ["Our DFT code, r²SCAN single point (22 atoms, 32 k-points): 18 s on 4 vCPUs (Intel Xeon).", "Our DFT code, HSE06 single point with band energies (22 atoms, 32 k-points, bands at 1 k-point): 82 s on 16 vCPUs (Intel Xeon).", "Our DFT code, r²SCAN single point with band energies (22 atoms, 80 k-points, bands at 4 k-points): 24 s on 4 vCPUs (Intel Xeon).", "Our DFT code, r²SCAN DFPT Γ-point phonons, permittivity and Born charges with their ground state (22 atoms, 54 k-points, further k-points of its own for the field's response): 45 s on 16 vCPUs (AMD EPYC).", "pydefect, finite-size charge corrections, 34 runs: 2 to 3 s each on 4 vCPUs, summing to 77 s.", "Its runs, timed or not, include those on the perfect crystal, and any on an element, but not those behind its hull of competing phases."]}}